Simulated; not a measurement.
{"formula": "InGeSe3", "space_group": "P-31m", "property": "pair of antisites", "of": {"defect": "Ge and In on each other's sites", "charge": 0}, "method": {"name": "r²SCAN+rVV10 supercell, relaxed in a fixed cell", "program": "dft", "known_error": "It wasn't checked against measurement; in our tests larger cells changed it by up to 0.52 eV, and may change it by more where the two atoms aren't neighbours or leave their sites."}, "notes": ["Two nearby atoms of unlike elements, from among Ge and In, were exchanged in a supercell of 60 atoms that repeats every 11.4 Å, and all atoms were relaxed in the fixed cell.", "Only the neutral defect was calculated, though in a crystal with a gap a charged one may cost less."], "caution": "The crystal's structure or ground state is in some doubt; see the notes after the results.", "values": {"energy_to_exchange_two_nearby_atoms_eV": 1.88}, "structure": {"cell": {"a": 6.6, "c": 6.79}, "sites": [["In", "2c", "1/3", "2/3", 0], ["Ge", "2e", 0, 0, 0.174], ["Se", "6k", 0.3459, 0, 0.2621]], "relaxed_in": "r²SCAN+rVV10", "starting_structure": "a calculated one, made by putting other elements into a structure from the Materials Project or the Crystallography Open Database and relaxing it with the learned potential PET-OMat"}, "ground_state": {"method": "r²SCAN+rVV10", "program": "dft", "energy_above_hull_meV_per_atom": 0, "magnetic_order": "none"}, "notes_on_the_results": {"notes": ["The pair is Ge–In (3.99 Å), whose exchange takes 1.88 eV.", "The mean distance to the atoms that were nearest to each site goes from 2.36 to 2.55 Å with In on Ge's site (1 Ge and 3 Se) and from 2.80 to 2.65 Å with Ge on In's site (6 Se).", "The crystal's gap in r²SCAN+rVV10 is 1.03 eV, and the swap leaves no level deep in it, and no free electrons or holes. Its empty levels lie down to about 0.1 eV under the conduction band, and its filled levels lie up to about 0.2 eV above the valence band.", "A learned potential (PET-OMat) gave DFT its first guess, and found no other low minimum by pushing the atoms around this pair, leaving aside any in which it goes back.", "The remaining notes are on the crystal's structure and ground state.", "At its size, the gap in r²SCAN+rVV10 is typically 20 to 40% too narrow, by our tests, and can be under half the real one."]}, "run_times": {"this_property": ["The learned potential PET-OMat, relaxations of a supercell with an antisite pair (60 atoms, 1 defect position): 24 s on 16 vCPUs (AMD EPYC).", "r²SCAN+rVV10 relaxation in a fixed cell (60 atoms, 9 k-points, 6 steps): 6 s on one H100 GPU.", "r²SCAN+rVV10 relaxation in a fixed cell (60 atoms, 9 k-points, 4 steps): 96 s on 16 vCPUs (Intel Xeon).", "r²SCAN+rVV10 single point, 4 runs: from 14 s (10 atoms, 108 k-points) to 16 min (60 atoms, 9 k-points, spin-polarised) on 4 vCPUs, summing to 22 min.", "r²SCAN+rVV10 single point (60 atoms, 18 k-points): 1.8 min on 16 vCPUs (Intel Xeon).", "Together these used 2.5 vCPU-hours and 6 s of an H100.", "Its runs, timed or not, include those on the perfect crystal."]}}